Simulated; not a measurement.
{"material": "Im-3m Cs(110) on Pbcn FeAl₃Si₂(110)", "family": "joints between two conductors", "design": {"substrate": "FeAl3Si2", "film": "Cs", "fit": 1}, "method": "One abrupt interface between two stoichiometric slabs in vacuum, at 0 K, with the film strained to the substrate. Indices are on the axes of each space group's standard setting. Each crystal was relaxed beforehand in r²SCAN+rVV10 in VASP. The learned potential PET-MAD ranked its faces and endings, and with D3 chose the arrangement, and but for magnetic metals and some other magnets set the film's thinning and inner displacements and each slab's far face, which DFT holds as they are. r²SCAN+rVV10 in our DFT code (PAW, 480 eV, dipole correction) relaxed up to 6 Å on each side of the interface, and the same atoms of each slab alone, for up to three pairs of endings. The values are those of the pair with the highest work of separation less the cost of its two cuts, which is the potential's less what the bare slabs gain in DFT.", "check_against_measurements": {"summary": "The works were compared with published values for 30 pairs. The 6 pairs of solid elements, whose values rest on estimated surface energies, were 0.27 J/m² off (root mean square), but the 24 of a metal on a carbide, nitride or boride, mostly measured as liquid drops and then raised by 28% (the median by which the solid metals' calculated surface energies exceed their liquids' measured surface tensions), were 1.3 J/m² too high on average, and their differences hardly beat predicting none (1.15 against 1.26 J/m²). The work functions of 41 faces, nearly all of elements, were 0.31 eV off, and 0.11 eV too low on average. Works between other compounds, and the distance, are unchecked. About a fifth of the library was added after this comparison: most of its magnets, ordered alloys and semimetals, every crystal of over 24 atoms, and those with Pr, Nd or a noble gas.", "properties": {"work of separation": {"bar": "missed, with an error in a change of 1.18 J/m², against a bar of 0.45 and 1.44 for predicting no change", "least_change_taken_as_resolved": "1.45 J/m²"}, "contact potential": {"bar": "missed, with an error in a change of 0.41 eV, against a bar of 0.30 and 0.82 for predicting no change", "least_change_taken_as_resolved": "0.45 eV"}}}, "warnings": ["Nothing tests how far the two crystals would react in time, or whether this interface could be grown. Other faces, endings or oxygen contents can give very different values."], "caution": "Some of these results are doubtful; see the notes after them.", "substrate": {"formula": "FeAl3Si2", "space_group": "Pbcn", "lattice_lengths_A": [6.012, 6.014, 9.382], "face": "(110)", "cells_in_the_ending": 1, "outer_planes_before_relaxing": "Al₄Si₄, Al₂Si₂ at 1.3 Å, Fe₄Al₄ at 2.2 Å, Al₂Si₂ at 3.0 Å", "on_the_relaxed_bare_face": "each element's outermost atom lies at a depth of 0.0 Å for Si, 0.0 Å for Al and 2.3 Å for Fe", "bare_work_function_eV": 4.63}, "film": {"formula": "Cs", "space_group": "Im-3m", "lattice_lengths_A": [6.161, 6.161, 6.161], "face": "(110)", "cells_in_the_ending": 1, "outer_planes_before_relaxing": "Cs, Cs at 4.4 Å", "note": "The lattice lengths are the unstrained crystal's, and the bare levels the strained film's.", "bare_work_function_eV": 2.18}, "fit": "6 cells of Cs(110) on 2 of FeAl₃Si₂(110), with [1-10] along [1-10], in 159.6 Å² and 162 atoms; the film is strained by +1.5% and −2.4% in the plane and +1.0% along its normal", "values": {"work_of_separation_J_per_m2": 0.95, "shortest_distance_across_A": 3.57, "contact_potential_eV": -2.45}, "standard_errors": {}, "definitions": {"work_of_separation_J_per_m2": "The energy to part the interface into two relaxed slabs, with the film still strained.", "shortest_distance_across_A": "The shortest distance between an atom of the substrate and one of the film.", "contact_potential_eV": "The film's work function less the substrate's, on the bare faces that join."}, "search": ["the learned potential PET-MAD, with D3's dispersion, relaxed 32 placings of 2 pairs of endings, and has a work of separation of 0.93 J/m² for this one", "FeAl₃Si₂ ends, before relaxing and in one cell of its face, in Al₄Si₄, Al₂Si₂ at 1.3 Å, Fe₄Al₄ at 2.2 Å, Al₂Si₂ at 3.0 Å"], "other_endings": ["in the same DFT with FeAl₃Si₂ ending in Al₂Si₂, Fe₄Al₄ at 1.0 Å, Al₂Si₂ at 1.8 Å, which ranks 0.07 J/m² behind: contact potential −2.25 eV and work of separation 0.86 J/m², with a bare work function of 4.44 eV for FeAl₃Si₂ and Cs–Al nearest across (its joined cell's furthest atom, of Cs, moved 1.77 Å; less sure, for a rearranged joined cell)"], "bonding": "shortest distance across 3.57 Å (Cs–Al, the film's atom first); contacts within 1.17 times their covalent radii and 0.7 Å of both atoms' shortest: Cs–Al 13.8 per nm² at 3.57–4.20 Å, Cs–Si 13.8 per nm² at 3.58–4.15 Å", "structure": {"cell_A": [[8.503, 0.0, 0.0], [0.0, 18.764, 0.0], [0.0, 0.0, 38.4]], "symbols": "Al Al Si Si Fe Fe Al Al Al Al Fe Fe Si Si Al Al Si Si Al Al Al Al Si Si Al Al Si Si Fe Fe Al Al Al Al Fe Fe Si Si Al Al Si Si Al Al Al Al Si Si Al Al Si Si Fe Fe Al Al Al Al Fe Fe Si Si Al Al Si Si Al Al Al Al Si Si Al Al Si Si Fe Fe Al Al Al Al Fe Fe Si Si Al Al Si Si Al Al Al Al Si Si Al Al Si Si Fe Fe Al Al Al Al Fe Fe Si Si Al Al Si Si Al Al Al Al Si Si Al Al Si Si Fe Fe Al Al Al Al Fe Fe Si Si Al Al Si Si Al Al Al Al Si Si Cs Cs Cs Cs Cs Cs Cs Cs Cs Cs Cs Cs Cs Cs Cs Cs Cs Cs", "substrate_atoms": 144, "positions_from_the_learned_potential_A": [[6.35, 8.01, 7.47], [2.1, 6.08, 7.45], [6.36, 1.52, 7.83], [2.1, 3.17, 7.83], [4.19, 7.02, 8.34], [8.45, 7.05, 8.34], [4.17, 18.75, 8.06], [8.43, 4.71, 8.07], [0.03, 0.02, 8.03], [4.28, 4.67, 8.03], [4.26, 2.34, 8.45], [0.02, 2.36, 8.46], [2.06, 7.97, 8.97], [6.31, 6.1, 8.97], [2.13, 1.18, 9.28], [6.38, 3.51, 9.28], [4.92, 7.91, 10.35], [0.66, 6.17, 10.35], [7.52, 8.16, 10.33], [3.28, 5.92, 10.33], [5.21, 1.23, 10.39], [0.96, 3.46, 10.39], [7.8, 1.49, 10.44], [3.55, 3.21, 10.45], [2.1, 8.08, 11.54], [6.35, 6.0, 11.53], [2.15, 1.5, 11.82], [6.4, 3.19, 11.82], [8.45, 7.04, 12.47], [4.2, 7.04, 12.47], [8.5, 0.0, 12.52], [4.25, 4.69, 12.52], [4.25, 0.0, 12.52], [8.5, 4.69, 12.52], [0.05, 2.35, 12.56], [4.3, 2.35, 12.56], [6.34, 7.93, 13.22], [2.09, 6.14, 13.22], [6.4, 1.28, 13.48], [2.15, 3.41, 13.48], [0.69, 7.93, 14.6], [4.94, 6.15, 14.61], [3.27, 8.12, 14.61], [7.52, 5.97, 14.6], [0.98, 1.26, 14.68], [5.24, 3.43, 14.67], [3.57, 1.46, 14.68], [7.82, 3.23, 14.67], [6.36, 8.11, 15.76], [2.12, 5.97, 15.77], [6.41, 1.44, 16.04], [2.16, 3.25, 16.04], [4.21, 7.03, 16.71], [8.46, 7.05, 16.71], [4.28, 18.74, 16.78], [0.01, 4.72, 16.75], [8.47, 0.03, 16.84], [4.22, 4.67, 16.83], [4.32, 2.34, 16.81], [0.06, 2.36, 16.81], [2.08, 7.92, 17.44], [6.33, 6.19, 17.44], [2.18, 1.36, 17.71], [6.44, 3.33, 17.71], [5.0, 7.89, 18.91], [0.75, 6.26, 18.92], [7.54, 8.08, 18.85], [3.29, 6.06, 18.86], [5.2, 1.24, 18.89], [0.96, 3.49, 18.85], [7.86, 1.5, 19.05], [3.61, 3.22, 19.03], [6.35, 17.39, 7.47], [2.1, 15.46, 7.45], [6.36, 10.9, 7.83], [2.1, 12.55, 7.83], [4.19, 16.4, 8.34], [8.45, 16.44, 8.34], [4.17, 9.37, 8.06], [8.43, 14.09, 8.07], [0.03, 9.4, 8.03], [4.28, 14.06, 8.03], [4.26, 11.72, 8.45], [0.02, 11.74, 8.46], [2.06, 17.35, 8.97], [6.31, 15.48, 8.97], [2.13, 10.56, 9.28], [6.38, 12.89, 9.28], [4.92, 17.29, 10.35], [0.66, 15.56, 10.35], [7.52, 17.55, 10.33], [3.28, 15.3, 10.33], [5.21, 10.62, 10.39], [0.96, 12.85, 10.39], [7.8, 10.87, 10.44], [3.55, 12.59, 10.45], [2.1, 17.46, 11.54], [6.35, 15.38, 11.53], [2.15, 10.88, 11.82], [6.4, 12.57, 11.82], [8.45, 16.42, 12.47], [4.2, 16.42, 12.47], [8.5, 9.38, 12.52], [4.25, 14.07, 12.52], [4.25, 9.38, 12.52], [8.5, 14.07, 12.52], [0.05, 11.73, 12.56], [4.3, 11.73, 12.56], [6.34, 17.31, 13.22], [2.09, 15.52, 13.22], [6.4, 10.66, 13.48], [2.15, 12.79, 13.48], [0.69, 17.32, 14.61], [4.94, 15.54, 14.61], [3.27, 17.49, 14.61], [7.53, 15.35, 14.61], [0.99, 10.65, 14.66], [5.24, 12.81, 14.66], [3.57, 10.84, 14.66], [7.82, 12.62, 14.66], [6.37, 17.49, 15.77], [2.11, 15.35, 15.76], [6.41, 10.8, 16.01], [2.16, 12.64, 16.02], [4.21, 16.41, 16.71], [8.46, 16.42, 16.71], [4.3, 9.36, 16.79], [0.04, 14.09, 16.78], [8.47, 9.41, 16.8], [4.22, 14.05, 16.79], [4.31, 11.72, 16.76], [0.06, 11.74, 16.76], [2.08, 17.28, 17.44], [6.34, 15.54, 17.44], [2.18, 10.75, 17.64], [6.43, 12.7, 17.62], [5.01, 17.2, 18.93], [0.76, 15.56, 18.9], [7.55, 17.39, 18.87], [3.29, 15.37, 18.84], [5.21, 10.67, 18.9], [0.96, 12.79, 18.89], [7.82, 10.87, 18.97], [3.57, 12.59, 18.97], [5.18, 0.63, 30.95], [5.17, 3.76, 26.56], [6.26, 0.61, 22.18], [0.92, 3.76, 30.95], [0.92, 6.88, 26.56], [2.0, 3.68, 22.21], [5.18, 6.88, 30.95], [5.17, 10.01, 26.56], [6.35, 5.09, 21.0], [0.92, 10.01, 30.95], [0.92, 13.14, 26.56], [2.15, 9.42, 21.0], [5.18, 13.14, 30.95], [5.17, 16.27, 26.56], [6.43, 14.03, 20.95], [0.92, 16.26, 30.95], [0.92, 0.63, 26.56], [2.1, 18.31, 20.97]], "relaxed_positions_A": [[6.35, 8.01, 7.47], [2.1, 6.08, 7.45], [6.36, 1.52, 7.83], [2.1, 3.17, 7.83], [4.19, 7.02, 8.34], [8.45, 7.05, 8.34], [4.17, 18.75, 8.06], [8.43, 4.71, 8.07], [0.03, 0.02, 8.03], [4.28, 4.67, 8.03], [4.26, 2.34, 8.45], [0.02, 2.36, 8.46], [2.06, 7.97, 8.97], [6.31, 6.1, 8.97], [2.13, 1.18, 9.28], [6.38, 3.51, 9.28], [4.92, 7.91, 10.35], [0.66, 6.17, 10.35], [7.52, 8.16, 10.33], [3.28, 5.92, 10.33], [5.21, 1.23, 10.39], [0.96, 3.46, 10.39], [7.8, 1.49, 10.44], [3.55, 3.21, 10.45], [2.1, 8.08, 11.54], [6.35, 6.0, 11.53], [2.15, 1.5, 11.82], [6.4, 3.19, 11.82], [8.45, 7.04, 12.47], [4.2, 7.04, 12.47], [8.5, 0.0, 12.52], [4.25, 4.69, 12.52], [4.25, 0.0, 12.52], [8.5, 4.69, 12.52], [0.05, 2.35, 12.56], [4.3, 2.35, 12.56], [6.34, 7.93, 13.22], [2.09, 6.14, 13.22], [6.4, 1.28, 13.48], [2.15, 3.41, 13.48], [0.68, 7.94, 14.61], [4.94, 6.14, 14.61], [3.29, 8.12, 14.62], [7.53, 5.96, 14.62], [0.96, 1.26, 14.69], [5.21, 3.43, 14.69], [3.56, 1.45, 14.69], [7.81, 3.24, 14.69], [6.36, 8.11, 15.77], [2.1, 5.99, 15.78], [6.41, 1.41, 16.03], [2.16, 3.28, 16.03], [4.21, 7.05, 16.74], [8.46, 7.04, 16.74], [4.33, 18.75, 16.81], [0.07, 4.71, 16.8], [8.43, -0.01, 16.84], [4.18, 4.7, 16.83], [4.29, 2.35, 16.82], [0.04, 2.34, 16.82], [2.09, 7.96, 17.44], [6.34, 6.14, 17.41], [2.17, 1.3, 17.59], [6.42, 3.38, 17.6], [5.02, 7.93, 18.95], [0.77, 6.22, 18.96], [7.56, 8.04, 18.93], [3.32, 6.12, 18.92], [5.16, 1.34, 18.96], [0.91, 3.36, 18.95], [7.78, 1.44, 19.04], [3.53, 3.26, 19.03], [6.35, 17.39, 7.47], [2.1, 15.46, 7.45], [6.36, 10.9, 7.83], [2.1, 12.55, 7.83], [4.19, 16.4, 8.34], [8.45, 16.44, 8.34], [4.17, 9.37, 8.06], [8.43, 14.09, 8.07], [0.03, 9.4, 8.03], [4.28, 14.06, 8.03], [4.26, 11.72, 8.45], [0.02, 11.74, 8.46], [2.06, 17.35, 8.97], [6.31, 15.48, 8.97], [2.13, 10.56, 9.28], [6.38, 12.89, 9.28], [4.92, 17.29, 10.35], [0.66, 15.56, 10.35], [7.52, 17.55, 10.33], [3.28, 15.3, 10.33], [5.21, 10.62, 10.39], [0.96, 12.85, 10.39], [7.8, 10.87, 10.44], [3.55, 12.59, 10.45], [2.1, 17.46, 11.54], [6.35, 15.38, 11.53], [2.15, 10.88, 11.82], [6.4, 12.57, 11.82], [8.45, 16.42, 12.47], [4.2, 16.42, 12.47], [8.5, 9.38, 12.52], [4.25, 14.07, 12.52], [4.25, 9.38, 12.52], [8.5, 14.07, 12.52], [0.05, 11.73, 12.56], [4.3, 11.73, 12.56], [6.34, 17.31, 13.22], [2.09, 15.52, 13.22], [6.4, 10.66, 13.48], [2.15, 12.79, 13.48], [0.69, 17.32, 14.61], [4.94, 15.51, 14.61], [3.28, 17.5, 14.62], [7.54, 15.33, 14.62], [0.96, 10.64, 14.68], [5.22, 12.81, 14.68], [3.57, 10.83, 14.68], [7.82, 12.62, 14.68], [6.36, 17.46, 15.78], [2.11, 15.34, 15.76], [6.41, 10.79, 16.02], [2.16, 12.66, 16.02], [4.21, 16.41, 16.75], [8.47, 16.4, 16.74], [4.33, 9.38, 16.82], [0.08, 14.07, 16.82], [8.44, 9.39, 16.83], [4.19, 14.06, 16.83], [4.3, 11.73, 16.8], [0.05, 11.72, 16.8], [2.09, 17.31, 17.41], [6.34, 15.49, 17.44], [2.17, 10.71, 17.6], [6.42, 12.74, 17.6], [5.02, 17.22, 18.96], [0.77, 15.52, 18.96], [7.57, 17.32, 18.91], [3.31, 15.41, 18.93], [5.18, 10.71, 18.98], [0.93, 12.74, 18.98], [7.79, 10.84, 19.04], [3.54, 12.62, 19.04], [5.36, 0.69, 30.67], [5.36, 3.82, 26.27], [6.4, 0.1, 22.08], [1.11, 3.81, 30.67], [1.11, 6.94, 26.27], [2.15, 4.51, 22.09], [5.36, 6.94, 30.67], [5.36, 10.07, 26.27], [6.36, 5.0, 21.09], [1.11, 10.07, 30.67], [1.11, 13.2, 26.27], [2.11, 9.43, 21.16], [5.36, 13.2, 30.67], [5.36, 16.32, 26.27], [6.38, 13.99, 21.18], [1.11, 16.32, 30.67], [1.11, 0.69, 26.27], [2.11, 18.44, 21.08]], "largest_force_eV_per_A": 0.03}, "notes_on_the_results": {"warnings": ["The joined cell has rearranged, moving an atom of Cs in Cs by 2.5 Å, and another search could end elsewhere."]}, "run_times": ["structure search with the learned potential PET-MAD and D3 (162 atoms): 378 s on 16 vCPUs (AMD EPYC).", "r²SCAN+rVV10 relaxation of a slab in our DFT code, 3 runs (144 to 162 atoms): 153 to 572 s each on 16 vCPUs (AMD EPYC).", "r²SCAN+rVV10 single point of a slab in our DFT code, 3 runs (144 to 162 atoms): 62 to 318 s each on 16 vCPUs (AMD EPYC, Intel Xeon).", "r²SCAN+rVV10 relaxation of a slab in our DFT code, 2 runs (18 to 162 atoms): 64 to 1,616 s each on 16 vCPUs (AMD EPYC).", "r²SCAN+rVV10 single point of a slab in our DFT code, 2 runs (18 to 162 atoms): 61 to 1,735 s each on 16 vCPUs (AMD EPYC, Intel Xeon)."]}